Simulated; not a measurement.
{"formula": "YbPd", "space_group": "Pm-3m", "property": "magnetic moments under pressure", "method": {"name": "r²SCAN, from cells of slightly less and more volume with the shape and atoms relaxed, at 0 K", "program": "dft", "known_error": "In our tests of r²SCAN on three strongly magnetic metals, the net moment's fall with pressure was within 12% of the measured one in two of them, but three times too small in YFe₂, and in 29 crystals whose d ln m/d ln V was 1 or more, another meta-GGA found no magnetic order in half, and typically differed by a factor of two in the rest."}, "notes": ["The values leave out spin–orbit coupling.", "The remaining notes are on the crystal's structure and ground state.", "A real form can lie above another if it is made at high pressure or temperature. DFT can also misrank two forms, as r²SCAN puts rutile above anatase, and hcp Co above bcc.", "r²SCAN binds trivalent Yb too weakly, by about 0.6 eV for each Yb atom beyond its usual error, and divalent YbCl₂ by 0.4, in our tests against measurement. It also puts Yb's filled 4f levels too high, which narrows the gap of a compound of divalent Yb or closes it."], "caution": "Some of these results are doubtful; see the notes after them.", "structure": {"cell": {"a": 3.466}, "sites": [["Yb", "1a", 0, 0, 0], ["Pd", "1b", 0.5, 0.5, 0.5]], "relaxed_in": "r²SCAN", "starting_structure": "a measured one from the Crystallography Open Database"}, "values": {"log_moment_slope_with_log_volume": null, "hydrostatic_bulk_modulus_GPa": 79.8}, "measured": ["Measured: bulk modulus 47.18 GPa (295 K, high-pressure X-ray diffraction)."], "ground_state": {"method": "r²SCAN", "program": "dft", "energy_above_hull_meV_per_atom": 16, "magnetic_order": "antiferromagnetic", "kind_of_order_is_decided_in_this_method": false}, "notes_on_the_results": {"notes": ["With 2% less and more volume (steps of 0.02 in ln V), and the shape and atoms relaxed, in the same magnetic order, the pressure changes by +1.67 and −1.52 GPa, which is a bulk modulus of 79.8 GPa.", "Its elastic constants didn't settle whether the structure is mechanically stable, and these results are for it with its symmetry kept.", "The remaining notes are on the crystal's structure and ground state.", "The crystal lies 16 meV per atom above another structure of this formula, one built by analogy with a form of YPd, in space group Cmcm.", "The magnetic order is undecided, since the lowest states are too close to rank with confidence. DFT often gives a metal weak moments that the real one lacks, so this one's may not be real.", "Spin–orbit coupling takes the ground state's largest spin moment from 0.32 to 0.21 μB."]}, "run_times": {"this_property": ["r²SCAN relaxation in a fixed cell, 5 runs (4 atoms, 2,560 k-points, spin-polarised, 1 step): 34 to 43 s each on 16 vCPUs, summing to 3.1 min."]}}